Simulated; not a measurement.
{"property": "adsorption energy", "adsorbate": "EtNH2", "adsorbate_name": "ethylamine", "adsorbate_formula": "C2H7N", "surface": "α-cristobalite SiO₂(101) with 4.9 single silanols per nm²", "series": ["Adsorption of ammonia and the primary amines, RNH2, on α-cristobalite SiO₂(101) with 4.9 single silanols per nm², changing the group R", "Adsorption of ethyl compounds, EtX, on α-cristobalite SiO₂(101) with 4.9 single silanols per nm², changing the head group X", "Adsorption of EtNH2 on hydroxylated crystalline oxides, changing the oxide", "Adsorption of EtNH2 on hydroxylated SiO₂, changing its form and face", "Adsorption of EtNH2 on the metals, nitrides and oxides that meet in selective deposition, changing the surface"], "definition": "The energy of the slab with one adsorbate, less those of the relaxed clean slab and the free adsorbate, so that a negative one means binding. It has no zero-point, thermal or spin–orbit term.", "method": "Plane-wave PAW DFT, with a dipole correction and Gaussian smearing of 0.01 eV, extrapolated to none. r²SCAN+rVV10 relaxed the slabs at a cutoff of 570 eV with the Γ point. rev-vdW-DF2, RPBE-D3, HSE06-D3 and ωB97M-V are self-consistent single points on those structures, at 510 eV (570 for ωB97M-V). D3 is the dftd3 library's, with zero damping for RPBE and Becke–Johnson damping for HSE06. The free adsorbate is in a box, at Γ, relaxed from a conformer that the learned potential OrbMol chose. The DFT code's cutoffs are the middle of a smooth edge, and its single points have its search for lower electronic states. The slab's runs have no spin, and that with the adsorbate was tested for a magnetic state.", "slab": "The slab was cut from the bulk crystal, with two sheets of tetrahedra. Its lowest layers are held at the bulk's places, and their cut bonds are capped with H. Its top was annealed with the learned potential PET-MAD-S 1.6, and r²SCAN+rVV10 then chose among several forms. Its cell has 64 O, 32 Si and 16 H, and one adsorbate on one side, which is 0.61 per nm².", "search": "The learned potential PET-MAD with D3 proposed poses from 80 starts and 48 further moves. DFT took a few steps in 10 trials, and went on to relax 4. The search was for the whole molecule, and didn't look for its reactions, whose products may lie much lower. Starts were put in contact, so a barrier may lie between the gas and a structure here.", "known_errors": "Against 14 measured energies of small molecules on hydroxylated silica, r²SCAN+rVV10 failed our check. It missed them by 0.51 eV on average (95% of their mean), mostly binding too strongly, and changes between like cases by 0.30 eV (326%). The other methods' errors in the energies were 83% in rev-vdW-DF2, 78% in RPBE-D3, 101% in HSE06-D3 and 93% in ωB97M-V. All but one of those cases set a powder against the best site of a small patch of glass, which has deep hollows and strained Si. They leave out additions across a Si–O bond, by a rule made after the first results. On quartz, the one crystal, r²SCAN+rVV10's error was 5%. In 76 adsorptions of molecules on silicon and, less often, its oxide and nitride, mostly weak ones, the mean differences from our values corrected to CCSD(T) were 8% (0.05 eV) for r²SCAN+rVV10, 10% for rev-vdW-DF2, 12% for ωB97M-V, 15% for RPBE-D3 and 17% for HSE06-D3. In 70 random cases, two searches that were at least as thorough as this one differed by over 0.05 eV in five (by up to 1.2 eV, or about 50%), and in a sixth only one of them found a minimum with the molecule whole. So a lower structure is missed in a few per cent or more. In 25 cases, 1.3 to 2 times the area moved the energy by 0.02 eV on average (1%), and 0.19 at most. In 27 cases on nine crystalline faces, a slab half as thick again moved it by 0.01 eV on average (1%) and 0.08 at most, but on rutile TiO₂(110) the thickness moved it by up to 0.3 eV (12%).", "adsorption_energy_eV": {"r²SCAN+rVV10": -0.92, "rev-vdW-DF2": -0.88, "RPBE-D3": -0.87, "HSE06-D3": -0.91, "ωB97M-V": -0.83}, "agreement": "The 5 functionals agree on the sign. They span 0.09 eV, or 10% of r²SCAN+rVV10's value.", "log10_of_the_desorption_rate_per_s": {"about": "Only an estimate, which takes the binding energy for the barrier. Its prefactor of 1e16 per second is assumed, and could be off by two or three powers of ten. Each 0.1 eV of error in the energy is about another, and r²SCAN+rVV10 mostly binds too strongly, so the true rate is probably higher, and may lie outside the range. A reaction may come first.", "150 °C": {"r²SCAN+rVV10": 5, "range_over_the_functionals": [5, 6]}, "300 °C": {"r²SCAN+rVV10": 8, "range_over_the_functionals": [8, 9]}}, "in_r²SCAN+rVV10": {"geometry": {"about": "A bond here is a distance within 0.4 Å of the sum of two covalent radii, or 0.3 Å with H.", "binding": "No atom of it is within bonding distance of the surface. It donates 1 hydrogen bond and accepts 1 hydrogen bond.", "hydrogen_bonds_ang": [{"surface O–H···N": 1.53}, {"adsorbate N–H···O": 2.2}], "height_of_its_lowest_C_over_the_outermost_O_ang": 1.34, "its_most_changed_bonds_free_and_adsorbed_ang": {"C–N": [[1.464, 1.478]]}, "largest_move_in_the_slab_but_for_H_ang": {"O": 0.26}, "shortest_distance_to_its_periodic_images_ang": 9.91}, "parts_of_the_energy_eV": {"straining_the_slab": 0.42, "straining_the_adsorbate": 0.01, "joining_the_two_in_those_shapes": -1.35}, "rVV10's_term_within_the_whole_eV": -0.19, "bader_charges_e": {"net_on_the_adsorbate's_atoms": 0.11, "at_its_closest_bonds_before_and_after": {"surface H (which had bonds to 1 O)": [0.62, 0.63], "adsorbate N (which had bonds to 1 C and 2 H)": [-1.04, -1.08], "adsorbate H (which had bonds to 1 N)": [0.34, 0.41], "surface O (which had bonds to 1 H and 1 Si)": [-1.45, -1.45]}}, "dipole_of_the_free_adsorbate_debye": 1.26, "shift_of_the_vacuum_level_on_adsorption_eV": -0.42, "other_relaxed_structures": [{"binding": "No atom of it is within bonding distance of the surface. It accepts 1 hydrogen bond.", "energy_from_the_same_zero_eV": -0.88}], "structure": {"about": "In Å, from the slab's nearest atom, with z along the outward normal.", "cell_ang": [[12.857, 0.0, 0.0], [-2.052, 12.692, 0.0], [0.0, 0.0, 29.0]], "adsorbate": ["C 2.82 0.84 0.76", "C 1.82 0.18 1.68", "N 0.96 -0.75 0.92", "H 2.32 1.34 -0.07", "H 3.40 1.59 1.30", "H 3.52 0.11 0.36", "H 2.34 -0.34 2.50", "H 1.17 0.93 2.14", "H 0.40 -1.31 1.56", "H 1.55 -1.42 0.42"], "nearest_atoms_of_the_slab": ["H 0.00 0.00 0.00", "O 3.15 -2.60 -0.53", "O 0.83 2.24 -1.91", "O -0.74 0.47 -0.59", "H -0.81 -1.99 -0.82", "O 4.58 -0.91 -1.94", "H 3.02 -3.55 -0.49", "O 1.98 -1.08 -2.35", "O -0.50 -2.90 -0.91", "O 3.35 2.43 -2.62", "Si 3.32 -1.93 -2.00", "Si 1.87 3.04 -2.86", "Si -0.43 1.22 -1.97", "O 5.13 3.50 -0.93", "H 6.04 3.47 -0.60", "Si 4.90 2.81 -2.39", "O 5.73 1.43 -2.49", "Si 5.63 -0.13 -2.88"]}}, "orbital_levels_from_the_vacuum_eV": {"about": "A thin slab's edges differ from a thick crystal's, and may be those of either face. An empty level within 1.2 eV of the vacuum is left out.", "r²SCAN+rVV10": {"clean_slab_over_the_whole_zone": {"highest_filled": -8.31, "lowest_empty": -1.59}, "free_adsorbate": {"highest_filled": -5.68}, "with_the_adsorbate_on_the_mesh": {"highest_filled": -6.9, "shares_of_those_on_the_adsorbate": [0.72]}}, "HSE06": {"clean_slab_over_the_whole_zone": {"highest_filled": -9.17, "lowest_empty": -1.4}, "free_adsorbate": {"highest_filled": -6.49}, "with_the_adsorbate_on_the_mesh": {"highest_filled": -7.66, "shares_of_those_on_the_adsorbate": [0.73]}}}, "runs_below": "They are those on the slab with its adsorbate, and any that ran out of memory. The references' had like inputs, and are left out with their warnings. The first steps were stopped after six on purpose, which the DFT code can call a failure.", "run_times": ["search for poses with the learned potential PET-MAD-S 1.6.0 and D3 (122 atoms): 2,103 s on 16 vCPUs (AMD EPYC).", "r²SCAN+rVV10 first steps from several poses in the DFT code, 3 runs (122 atoms): 173 to 423 s each on 8 vCPUs (AMD EPYC).", "r²SCAN+rVV10 relaxation, 4 runs (122 atoms): 61 to 239 s each on 8 vCPUs (AMD EPYC).", "r²SCAN+rVV10 single point, 2 runs (122 atoms): 142 to 246 s each on 8 vCPUs (AMD EPYC).", "rev-vdW-DF2 and RPBE single points (122 atoms): 55 s on 8 vCPUs (AMD EPYC).", "HSE06 single point (122 atoms): 18 s on one H200.", "ωB97M-V single point (122 atoms): 21 s on one H200."]}